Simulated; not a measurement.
{"fragment": "Ni(PF3)", "formula": "NiPF3", "face": "NiAl(100)", "about": "Part of a network of reactions for the thermal atomic layer deposition of NiAl on itself. The slab was cut from the crystal at rev-vdW-DF2's lattice (a = 2.881 Å), and is 8.6 Å thick, with its lowest 57% of atoms held and Al outermost. In rev-vdW-DF2 its surface energy is 26% above that of the lowest face that was tried, (110), at chemical potentials midway between those of the film's equilibria with its two neighbouring solids. In rev-vdW-DF2's tests of this slab with Cl, CO and an adatom, a finer k-mesh than the energies' moved an energy of adsorption by up to 0.02 eV (1.4%), a wider cell (where the site was the same) by 0.007 eV (0.4%), and more held layers by 0.03 eV (1.9%), where the percentages are of those energies' mean size.", "method": "Plane-wave PAW DFT. rev-vdW-DF2 made the structures and vibrations, from starts that learned potentials proposed, and r²SCAN+rVV10, optB88-vdW and RPBE are single points on those structures. optB88-vdW is close kin to rev-vdW-DF2, so their agreement shows little, and RPBE has no dispersion, so it binds large fragments too weakly. A star marks what is adsorbed. Each fragment is alone in its cell on a clean face, where a film that grows is crowded and rough. Energies are electronic, with no zero-point energy unless they say so. The slab is Al48Ni36, with its lowest 48 atoms held, in a cell of 1.00 nm² by 25 Å, with a dipole correction. Its k-mesh is 2×2 shifted for structures and 3×3 shifted for energies, which are extrapolated from a Gaussian smearing of 0.2 eV. Each energy had a search for lower electronic states. rev-vdW-DF2's also tested for a magnet, and the other methods have spin only where it found one. Free molecules and solids were relaxed in rev-vdW-DF2 too, in cells and meshes of their own, and each method has one cutoff for them and the slab. Atoms count as bonded within 1.22 times the sum of their covalent radii plus 0.1 Å, and hollows of different stacking aren't told apart. Wavenumbers are with the slab held still, so by the reduced mass the stretch of a bond to one of its atoms is too low, by up to about half where that atom is much the lighter.", "search": "The learned potential PET-MAD relaxed 112 starts, which were made by docking it at random sites. It then tried 96 changes to the lowest. Another learned potential relaxed 144 more starts. DFT relaxed 5 of the proposed structures.", "known_errors": ["Against 9 binding energies of H, O and small molecules on Ru, Rh and Ir, derived from measurements, the mean absolute error was 0.33 eV (29% of the mean size) in rev-vdW-DF2, 0.49 (43%) in r²SCAN+rVV10, 0.33 (29%) in optB88-vdW and 0.29 (25%) in RPBE. In rev-vdW-DF2, all of them were too strong. RPBE's error is mostly that of NH₃ and two alkanes, which it binds too weakly or not at all. In rev-vdW-DF2, 7 differences between them of over 0.2 eV (0.61 on average) were 25% off, and 100% had the right sign. So rev-vdW-DF2 missed our pass mark (0.2 eV and 25%, with differences under 50% off and 85% right in sign). Trends between faces are barely tested. No measured case had a halogen, a precursor or a large ligand, or was on Mo or a compound.", "In all 26 whole reactions that were checked against tabulated enthalpies (of metal halides, carbonyls and RuO₄), all four methods put the way from the gaseous precursor to the film too far uphill, by a mean 1.6 to 1.9 eV a molecule (47% to 57% of the mean size). Their spread doesn't show this error, and how it's shared among the steps is unknown.", "A random 75 early fragments were searched again, about three times as hard and from another seed. In rev-vdW-DF2 that found a state over 0.1 eV lower (3% of a mean formation energy) in 6 of them, by at most 0.8 eV. The larger ones among them had had about 50 to 65 starts on PET-MAD, where later ones have 112."], "first_starts_that_became_something_else_on_PET-MAD": {"Ni(PF2)* + F*": 52, "Ni(PF)* + 2 F*": 13, "NiP* + 3 F*": 4, "Ni(PF)F* + F*": 1}, "formation_energy_eV": {"reaction": "Ni(solid) + 3 HF(g) + PH3(g) → Ni(PF3)* + 3 H2(g)", "rev-vdW-DF2": -3.43, "r²SCAN+rVV10": -3.58, "optB88-vdW": -3.62, "RPBE": -2.71, "range": "0.91 eV, 27% of their mean size (0.19 eV without RPBE)", "signs": "agree"}, "in_rev-vdW-DF2": {"bonded": "Ni to 4 Al and 1 Ni", "bonds_to_the_slab_Å": {"Ni1–Al(s)": [2.31, 2.31, 2.34, 2.34], "Ni1–Ni(s)": [2.57]}, "own_bonds_Å": {"Ni1–P3": 2.04, "F2–P3": 1.58, "P3–F4": 1.59, "P3–F5": 1.58}, "bader_charge_e": -2.03, "bader_charges_e": {"Ni1": -1.93, "F2": -0.8, "P3": 2.31, "F4": -0.81, "F5": -0.8}, "work_function_eV": {"clean": 4.22, "with_it": 4.94}, "d_band_centre_of_the_bonded_atoms_when_clean_eV": -1.98, "largest_move_of_a_slab_atom_Å": 0.12, "wavenumbers_cm-1": "15 20 25 110 156 159 235 239 332 342 344 502 793 805 815", "structure_Å": "Ni1 0.00 0.00 1.15; F2 -0.90 0.78 4.07; P3 0.33 0.49 3.11; F4 1.18 1.77 3.50; F5 1.08 -0.54 4.06; Ni(s) -0.03 -0.04 -1.42; Al(s) -0.48 1.98 0.08; Al(s) 2.01 0.32 0.08; Al(s) -2.04 -0.47 0.12; Al(s) 0.36 -2.06 0.12"}, "run_times": ["a search for a fragment's poses with the learned potential PET-MAD (89 atoms): 824 s on 16 vCPUs (AMD EPYC).", "relaxations with a learned potential, and not DFT (89 atoms): 27 s on one shared H100.", "rev-vdW-DF2 relaxation of a slab, 6 runs (84 to 89 atoms): 53 to 285 s each on 16 vCPUs (AMD EPYC, Intel Xeon).", "rev-vdW-DF2 single point on a slab, with a search for lower electronic states, 3 runs (84 to 89 atoms): 25 to 516 s each on 16 vCPUs (AMD EPYC, Intel Xeon).", "r²SCAN+rVV10 single point on a slab, with a search for lower electronic states, 2 runs (84 to 89 atoms): 124 to 214 s each on 16 vCPUs (AMD EPYC, Intel Xeon).", "optB88-vdW single point on a slab, with a search for lower electronic states, 2 runs (84 to 89 atoms): 37 to 150 s each on 16 vCPUs (AMD EPYC, Intel Xeon).", "RPBE single point on a slab, with a search for lower electronic states, 2 runs (84 to 89 atoms): 58 to 105 s each on 16 vCPUs (Intel Xeon).", "rev-vdW-DF2 force constants of an adsorbate by finite differences in the DFT code (89 atoms): 626 s on 16 vCPUs (AMD EPYC)."]}